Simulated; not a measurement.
{"formula": "RbK2H3", "space_group": "P-3m1", "property": "relaxed structure and formation energy", "method": {"name": "r²SCAN", "program": "dft", "known_error": "On compounds other than oxides and halides in our tests, it missed measured formation enthalpies by 0.06 eV per atom and volumes by 1.6% on average. Its competing phases and elements may have used any of our builds. Put on one zero, their energies agreed within 0.13 meV per atom in nine of ten, but about one magnetic run in fifty ended in another state."}, "notes": ["A learned potential took the relaxation's first steps, and DFT finished it. No distortion of lower symmetry was looked for, except any that an order of spins or orbitals brings, so the crystal may be unstable against one.", "The hull is built from a list of measured and predicted phases of these elements, in the same method. Most of those were relaxed by a learned potential and then loosely by DFT, which in a few left the potential's cell as it was.", "The formation energy leaves out zero-point energy, which matters with so much hydrogen.", "A label such as H1 counts that element's sites, in the structure's order.", "The formation energy is relative to bcc Rb, bcc K and H₂ molecules.", "The gap in r²SCAN is typically 20 to 30% too narrow, by our tests."], "structure": {"cell": {"a": 4.079, "c": 10.022}, "sites": [["Rb", "1a", 0, 0, 0], ["K", "2d", "1/3", "2/3", 0.3387], ["H", "1b", 0, 0, 0.5], ["H", "2d", "1/3", "2/3", 0.822]], "relaxed_in": "r²SCAN", "before_relaxation": {"source": "a calculated one from the Open Quantum Materials Database", "space_group": "P-3m1", "cell": {"a": 4.025, "c": 9.891}, "sites": [["Rb", "1a", 0, 0, 0], ["K", "2d", "1/3", "2/3", 0.3395], ["H", "1b", 0, 0, 0.5], ["H", "2d", "1/3", "2/3", 0.822]]}}, "values": {"formation_energy_eV_per_atom": -0.276, "energy_above_hull_meV_per_atom": 4, "cohesive_energy_eV_per_atom": 1.85, "band_gap_eV": 3.63, "gap_is_direct": true, "least_direct_gap_eV": 3.63, "density_g_per_cm3": 1.92, "volume_Å3_per_atom": 24.06, "magnetic_order": "none", "dimensions_of_bonding": 3, "is_polar": false, "nearest_neighbours_Å": {"K–H": 2.85, "Rb–H": 2.95}, "neighbours": {"Rb": "6 H at 2.95 Å [RbH₆ octahedron]", "K": "6 H (3 at 2.85 and 3 at 2.86 Å) [KH₆ octahedron]", "H1": "6 K at 2.86 Å", "H2": "3 K at 2.85 Å and 3 Rb at 2.95 Å"}, "shortest_distances_of_other_pairs_Å": {"K–K": 4.0}, "lowest_mixture_of_other_formulas": [{"formula": "KH", "space_group": "Fm-3m", "share_of_atoms": 0.667, "formation_energy_eV_per_atom": -0.292, "structure_is_from": "the Materials Project"}, {"formula": "RbH", "space_group": "Fm-3m", "share_of_atoms": 0.333, "formation_energy_eV_per_atom": -0.257, "structure_is_from": "the Materials Project"}], "energy_above_that_mixture_meV_per_atom": 4}, "notes_on_the_results": {"notes": ["Another structure of this formula, one from Alexandria in space group Immm, lies 1 meV per atom above the crystal, which counts as a tie, and has nearly the same volume.", "No moments survive from a start with parallel spins.", "The band gap is direct, at A."]}, "run_times": {"relaxation_and_ground_state": ["The learned potential PET-MAD, first guess at the structure, which DFT may not use (6 atoms): 11 s on 4 vCPUs (Intel Xeon).", "r²SCAN single point (6 atoms, 72 k-points, spin-polarised): 8 s on 4 vCPUs (Intel Xeon).", "r²SCAN relaxation, 2 runs (6 atoms): 9 s (72 k-points, 6 steps) and 9 s (243 k-points, 2 steps) on 4 vCPUs (Intel Xeon).", "r²SCAN single point with band energies, 2 runs (6 atoms, 72 k-points): 6 s (bands at 11 k-points) and 8 s (bands at 59 k-points) on 4 vCPUs (Intel Xeon).", "Together these used 3.4 vCPU-minutes."]}}